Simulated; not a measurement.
{"series": "CHCCHCHC* → CCHCHC* + CH*, on the clean faces of conductors", "what_changes": "the face", "about": "These values are gathered from the members' own records, and the series may have further members that aren't given here. A pair of members is compared in the methods that have both. The methods disagree on it if two put it in opposite orders, each by more than any stated margin, and it's otherwise too close to tell if one is within that margin. Signs are counted likewise. A percentage is null where the mean size is within the margin. Agreement between methods doesn't show that they're right.", "quantities": [{"quantity": "the reaction's energy, in eV", "methods_and_checks": ["Plane-wave PAW DFT. rev-vdW-DF2 made the structures and vibrations, from starts that learned potentials proposed, and r²SCAN+rVV10, optB88-vdW and RPBE are single points on those structures. optB88-vdW is close kin to rev-vdW-DF2, so their agreement shows little, and RPBE has no dispersion, so it binds large fragments too weakly. A star marks what is adsorbed. Each fragment is alone in its cell on a clean face, where a film that grows is crowded and rough. Energies are electronic, with no zero-point energy unless they say so. Against 9 binding energies of H, O and small molecules on Ru, Rh and Ir, derived from measurements, the mean absolute error was 0.33 eV (29% of the mean size) in rev-vdW-DF2, 0.49 (43%) in r²SCAN+rVV10, 0.33 (29%) in optB88-vdW and 0.29 (25%) in RPBE. In rev-vdW-DF2, all of them were too strong. RPBE's error is mostly that of NH₃ and two alkanes, which it binds too weakly or not at all. In rev-vdW-DF2, 7 differences between them of over 0.2 eV (0.61 on average) were 25% off, and 100% had the right sign. So rev-vdW-DF2 missed our pass mark (0.2 eV and 25%, with differences under 50% off and 85% right in sign). Trends between faces are barely tested. No measured case had a halogen, a precursor or a large ligand, or was on Mo or a compound."], "members": [{"member": "C49-TiSi₂(021)", "rev-vdW-DF2": -0.07, "r²SCAN+rVV10": -0.31, "optB88-vdW": -0.09, "RPBE": -0.13}, {"member": "Co(0001)", "note": "CCHCHC* changes the cell's moment by -4.0 μB in rev-vdW-DF2, but by -1.8 in r²SCAN+rVV10, so their magnetic states may differ.", "rev-vdW-DF2": 0.38, "r²SCAN+rVV10": 0.91, "optB88-vdW": 0.42, "RPBE": 0.63}, {"member": "Ir(111)", "rev-vdW-DF2": -0.46, "r²SCAN+rVV10": -0.66, "optB88-vdW": -0.28, "RPBE": -0.27}, {"member": "NbSi₂(10-12)", "rev-vdW-DF2": -0.37, "r²SCAN+rVV10": -0.54, "optB88-vdW": -0.4, "RPBE": -0.3}, {"member": "Ni(111)", "rev-vdW-DF2": 0.39, "r²SCAN+rVV10": 0.41, "optB88-vdW": 0.43, "RPBE": 0.55}, {"member": "Ni₂Al₃(10-11)", "rev-vdW-DF2": -0.62, "optB88-vdW": -0.58, "RPBE": -0.6}, {"member": "Pt(111)", "rev-vdW-DF2": -0.34, "r²SCAN+rVV10": -0.67, "optB88-vdW": -0.18, "RPBE": -0.12}, {"member": "Rh(111)", "rev-vdW-DF2": -0.42, "r²SCAN+rVV10": -0.61, "optB88-vdW": -0.27, "RPBE": -0.22}, {"member": "Ru(10-11)", "rev-vdW-DF2": -1.01, "r²SCAN+rVV10": -1.15, "optB88-vdW": -0.9, "RPBE": -0.92}, {"member": "W(110)", "rev-vdW-DF2": -0.34, "r²SCAN+rVV10": -0.53, "optB88-vdW": -0.33, "RPBE": -0.42}, {"member": "tetragonal MoSi₂(110)", "rev-vdW-DF2": -0.64, "r²SCAN+rVV10": -0.91, "optB88-vdW": -0.67, "RPBE": -0.49}, {"member": "γ-TiAl(110)", "rev-vdW-DF2": -0.45, "r²SCAN+rVV10": -0.53, "optB88-vdW": -0.49, "RPBE": -0.43}, {"member": "θ-CuAl₂(001)", "rev-vdW-DF2": 0.43, "r²SCAN+rVV10": 0.5, "optB88-vdW": 0.33, "RPBE": 0.4}]}, {"quantity": "the barrier, as the rise from the reactants to the highest of them, the top and the products, in eV", "methods_and_checks": ["Plane-wave PAW DFT. rev-vdW-DF2 made the structures and vibrations, from starts that learned potentials proposed, and r²SCAN+rVV10, optB88-vdW and RPBE are single points on those structures. optB88-vdW is close kin to rev-vdW-DF2, so their agreement shows little, and RPBE has no dispersion, so it binds large fragments too weakly. A star marks what is adsorbed. Each fragment is alone in its cell on a clean face, where a film that grows is crowded and rough. Energies are electronic, with no zero-point energy unless they say so. Against 15 barriers of small molecules on Ru, Rh, Ir and NiAl, derived from measurements (three are those of functionals that match molecular beams, one of them RPBE), the mean absolute error was 0.41 eV (46% of the mean size) in rev-vdW-DF2, 0.50 (55%) in r²SCAN+rVV10, 0.35 (39%) in optB88-vdW and 0.16 (18%) in RPBE. On average rev-vdW-DF2 put the 7 from the gas 0.56 eV (77%) too low, the 5 splittings on the surface 0.29 eV (31%) too low and the 3 recombinations 0.28 eV (22%) too high. In rev-vdW-DF2, 29 differences between them of over 0.2 eV (0.87 on average) were 58% off, and 86% had the right sign. So rev-vdW-DF2 missed our pass mark (0.2 eV and 25%, with differences under 50% off and 85% right in sign). RPBE met it. Trends between faces are barely tested. No measured case had a halogen, a precursor or a large ligand, or was on Mo or a silicide."], "members": [{"member": "C49-TiSi₂(021)", "rev-vdW-DF2": 1.63, "r²SCAN+rVV10": 1.62, "optB88-vdW": 1.57, "RPBE": 1.51}, {"member": "Co(0001)", "note": "CCHCHC* changes the cell's moment by -4.0 μB in rev-vdW-DF2, but by -1.8 in r²SCAN+rVV10, so their magnetic states may differ. The top changes the cell's moment by -4.7 μB in rev-vdW-DF2, but by -2.2 in r²SCAN+rVV10, so their magnetic states may differ.", "rev-vdW-DF2": 1.11, "r²SCAN+rVV10": 1.39, "optB88-vdW": 1.18, "RPBE": 1.33}, {"member": "Ir(111)", "note": "On the lowest proposed path DFT found no saddle, and its start relaxed straight to the products. ", "r²SCAN+rVV10": 0.95, "optB88-vdW": 0.99, "RPBE": 0.98}, {"member": "NbSi₂(10-12)", "note": "On a rigid slab the saddle has no imaginary mode, so its lowest one is left out of the rates. ", "rev-vdW-DF2": 1.45, "r²SCAN+rVV10": 1.66, "optB88-vdW": 1.39, "RPBE": 1.49}, {"member": "Ni(111)", "rev-vdW-DF2": 1.11, "r²SCAN+rVV10": 1.06, "optB88-vdW": 1.18, "RPBE": 1.32}, {"member": "Ni₂Al₃(10-11)", "rev-vdW-DF2": 1.36, "r²SCAN+rVV10": 1.24, "optB88-vdW": 1.4, "RPBE": 1.43}, {"member": "Pt(111)", "note": "On a rigid slab the saddle has no imaginary mode, so its lowest one is left out of the rates.", "rev-vdW-DF2": 1.32, "r²SCAN+rVV10": 1.27, "optB88-vdW": 1.39, "RPBE": 1.38}, {"member": "Rh(111)", "note": "The C–C distance is already 2.19 Å in the minimum before this saddle, which is past what counts as a bond.", "rev-vdW-DF2": 0.83, "r²SCAN+rVV10": 0.8, "optB88-vdW": 0.89, "RPBE": 0.88}, {"member": "Ru(10-11)", "rev-vdW-DF2": 0.57, "r²SCAN+rVV10": 0.56, "optB88-vdW": 0.65, "RPBE": 0.62}, {"member": "W(110)", "rev-vdW-DF2": 0.93, "optB88-vdW": 0.95, "RPBE": 0.95}, {"member": "tetragonal MoSi₂(110)", "rev-vdW-DF2": 1.33, "r²SCAN+rVV10": 1.38, "optB88-vdW": 1.33, "RPBE": 1.39}, {"member": "γ-TiAl(110)", "rev-vdW-DF2": 0.48, "r²SCAN+rVV10": 0.57, "optB88-vdW": 0.46, "RPBE": 0.5}, {"member": "θ-CuAl₂(001)", "note": "The top moves distant atoms of the slab by up to 0.49 Å, so its energy may include a change of the face itself.", "rev-vdW-DF2": 1.59, "r²SCAN+rVV10": 1.67, "optB88-vdW": 1.56, "RPBE": 1.75}]}]}